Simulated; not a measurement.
{"property": "adsorption energy", "adsorbate": "SiMeCl3", "adsorbate_name": "trichloro(methyl)silane", "adsorbate_formula": "CH3Cl3Si", "surface": "Ru(0001), with a quarter layer of O in hcp hollows (2×2)", "series": ["Adsorption of the methylchlorosilanes on Ru(0001), with a quarter layer of O in hcp hollows (2×2), changing the number of Cl", "Adsorption of SiMeCl3 on the metals, nitrides and oxides that meet in selective deposition, changing the surface", "Adsorption of SiMeCl3 on Ru(0001), changing how the surface is ended"], "definition": "The energy of the slab with one adsorbate, less those of the relaxed clean slab and the free adsorbate, so that a negative one means binding. It has no zero-point, thermal or spin–orbit term.", "method": "Plane-wave PAW DFT, with a dipole correction and Gaussian smearing of 0.2 eV, extrapolated to none. r²SCAN+rVV10 relaxed the slabs at a cutoff of 570 eV with a shifted 2×2 mesh, and their energies are single points with a shifted 3×3 mesh. rev-vdW-DF2 and vdW-DF2 each relaxed the lowest structure and its references again, with no search of its own (so a looser form may be lower in it) and with the slab scaled to its own lattice, at 510 eV (570 for vdW-DF2). The free adsorbate is in a box, at Γ with 0.01 eV of smearing. The DFT code's cutoffs are the middle of a smooth edge, and its single points have its search for lower electronic states. The slab's runs have no spin.", "slab": "The slab was cut from the bulk crystal, with 4 atomic layers. The lowest 2 are held at the bulk's places. Its cell has 64 Ru and 4 O, and one adsorbate on one side, which is 0.99 per nm².", "search": "The learned potential PET-MAD with D3 and another learned potential proposed poses from 240 starts and 48 further moves. DFT took a few steps in 17 trials, and went on to relax 5. The search was for the whole molecule, and didn't look for its reactions, whose products may lie much lower. Starts were put in contact, so a barrier may lie between the gas and a structure here.", "known_errors": "This sort of face wasn't checked against measurements. On others r²SCAN+rVV10 mostly bound small adsorbates too strongly, with mean errors of 23% for atoms, radicals and CO on bare metals, 31% for other molecules there and 41% on bare conducting compounds. Against the RPA on its own structures, on Cu, Ru, Mo and TiN, r²SCAN+rVV10 bound molecules more strongly by 0.42 eV on average (44%, in 38 cases), and atoms and radicals by 0.45 eV (12%, in 17). rev-vdW-DF2 did so by 21% and 13%. In 70 random cases, two searches that were at least as thorough as this one differed by over 0.05 eV in five (by up to 1.2 eV, or about 50%), and in a sixth only one of them found a minimum with the molecule whole. So a lower structure is missed in a few per cent or more. In 25 cases, 1.3 to 2 times the area moved the energy by 0.02 eV on average (1%), and 0.19 at most. On ten metallic faces two more held layers moved CO's and O's energies by 0.06 eV on average (2%), and by 0.13 at most.", "adsorption_energy_eV": {"r²SCAN+rVV10": -0.87, "rev-vdW-DF2": -0.7, "vdW-DF2": -0.55}, "agreement": "The 3 functionals agree on the sign. They span 0.32 eV, or 37% of r²SCAN+rVV10's value.", "lower_product_from_another_start": {"about": "So in r²SCAN+rVV10 the whole adsorbate is at best metastable. The barrier to this wasn't calculated and may be high, and other products may lie lower.", "binding": "It is split into CH3ClSi (bonded to the surface's O and Ru) and 2 × Cl (bonded to the surface's Ru). Within the adsorbate 2 Si–Cl bonds opened. Within the slab 1 Ru–O bond opened.", "energy_from_the_same_zero_eV": {"r²SCAN+rVV10": -2.8, "rev-vdW-DF2": -2.49, "vdW-DF2": -1.4}}, "log10_of_the_desorption_rate_per_s": {"about": "Only an estimate, which takes the binding energy for the barrier. Its prefactor of 1e16 per second is assumed, and could be off by two or three powers of ten. Each 0.1 eV of error in the energy is about another, and r²SCAN+rVV10 mostly binds too strongly, so the true rate is probably higher, and may lie outside the range. A reaction may come first.", "150 °C": {"r²SCAN+rVV10": 6, "range_over_the_functionals": [6, 9]}, "300 °C": {"r²SCAN+rVV10": 8, "range_over_the_functionals": [8, 11]}}, "in_r²SCAN+rVV10": {"geometry": {"about": "A bond here is a distance within 0.4 Å of the sum of two covalent radii, or 0.3 Å with H.", "binding": "1 of its Cl is bonded to 1 Ru of the surface.", "bonds_to_the_surface": {"adsorbate Cl (which had bonds to 1 Si) to surface Ru": {"ang": [2.6], "bond_index_ICOBI": [0.18]}}, "height_of_its_lowest_Cl_over_the_outermost_O_ang": 1.4, "its_most_changed_bonds_free_and_adsorbed_ang": {"Si–Cl": [[2.04, 2.099], [2.04, 2.031], [2.039, 2.037]], "Si–C": [[1.838, 1.832]], "C–H": [[1.091, 1.092], [1.091, 1.09], [1.091, 1.091]]}, "largest_move_in_the_slab_but_for_H_ang": {"Ru": 0.05}, "shortest_distance_to_its_periodic_images_ang": 6.71}, "parts_of_the_energy_eV": {"straining_the_slab": 0.03, "straining_the_adsorbate": 0.06, "joining_the_two_in_those_shapes": -0.96}, "rVV10's_term_within_the_whole_eV": -0.49, "bader_charges_e": {"net_on_the_adsorbate's_atoms": 0.04, "at_its_closest_bonds_before_and_after": {"adsorbate Cl (which had bonds to 1 Si)": [-0.78, -0.74], "surface Ru": [-0.01, 0.05]}}, "dipole_of_the_free_adsorbate_debye": 1.95, "work_function_clean_and_covered_eV": [5.29, 4.67], "d_band_centre_of_the_clean_site_from_the_fermi_level_eV": {"Ru": -1.64}, "other_relaxed_structures": [{"binding": "1 of its Cl is bonded to 1 Ru of the surface.", "closest_bonds": ["adsorbate Cl (which had bonds to 1 Si) to surface Ru, 2.63 Å"], "energy_from_the_same_zero_eV": -0.81}], "structure": {"about": "In Å, from the slab's nearest atom, with z along the outward normal.", "cell_ang": [[10.788, 0.0, 0.0], [-5.394, 9.343, 0.0], [0.0, 0.0, 28.0]], "adsorbate": ["Si 1.68 0.73 2.82", "C 0.00 1.44 2.86", "H -0.56 0.99 3.69", "H -0.53 1.23 1.93", "H 0.05 2.52 3.01", "Cl 2.65 1.08 4.57", "Cl 2.89 1.71 1.40", "Cl 1.75 -1.27 2.44"], "nearest_atoms_of_the_slab": ["O 0.00 0.00 0.00", "Ru 2.68 1.55 -1.18", "Ru -0.02 1.65 -1.14", "O 2.70 4.67 0.00", "O 5.39 -0.01 0.00", "Ru 4.13 3.85 -1.13", "Ru 5.40 1.64 -1.13", "Ru 1.42 -0.84 -1.13", "Ru 1.26 3.86 -1.13", "Ru 3.97 -0.84 -1.13", "Ru -1.43 -0.82 -1.13", "Ru -2.71 1.55 -1.23"]}}, "as_the_other_functionals_relaxed_it": {"rev-vdW-DF2": {"lattice_longer_by_percent": 0.5, "bond_from_its_Cl_to_Ru_ang": 2.6}, "vdW-DF2": {"lattice_longer_by_percent": 3.6, "binding": "Its Cl is near enough to the surface's Ru for a long or partial bond.", "distance_from_its_Cl_to_Ru_ang": 2.97}}, "orbital_levels_from_the_vacuum_eV": {"about": "An empty level within 1.2 eV of the vacuum is left out.", "r²SCAN+rVV10": {"free_adsorbate": {"highest_filled": -8.11}}}, "runs_below": "They are those on the slab with its adsorbate, and any that ran out of memory. The references' had like inputs, and are left out with their warnings. The first steps were stopped after six on purpose, which the DFT code can call a failure.", "run_times": ["relaxations with a learned potential, and not DFT (76 atoms): 35 s on one shared H100.", "search for poses with the learned potential PET-MAD-S 1.6.0 and D3 (76 atoms): 679 s on 16 vCPUs (AMD EPYC).", "r²SCAN+rVV10 first steps from several poses in the DFT code, 5 runs (76 atoms): 405 to 2,120 s each on 8 vCPUs (AMD EPYC, Intel Xeon).", "r²SCAN+rVV10 relaxation, 5 runs (76 atoms): 103 to 740 s each on 8 vCPUs (AMD EPYC, Intel Xeon).", "r²SCAN+rVV10 single point, 4 runs (76 atoms): 643 to 2,540 s each on 8 vCPUs (Intel Xeon).", "rev-vdW-DF2 relaxation, 2 runs (76 atoms): 832 to 2,221 s each on 8 vCPUs (Intel Xeon).", "rev-vdW-DF2 single point, 2 runs (76 atoms): 225 to 249 s each on 8 vCPUs (Intel Xeon).", "vdW-DF2 relaxation, 2 runs (76 atoms): 580 to 669 s each on 8 vCPUs (Intel Xeon).", "vdW-DF2 single point, 2 runs (76 atoms): 150 to 299 s each on 8 vCPUs (Intel Xeon)."]}